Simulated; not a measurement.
{"formula": "V3Au", "space_group": "Pm-3n", "property": "plasma frequency and Fermi velocity", "method": {"name": "r²SCAN", "program": "The DFT code and BoltzTraP2 26.3.1", "known_error": "In our tests on 28 metals, its plasma frequencies missed the measured ones by 13% in the median and were mostly too high, most of all in the magnets Fe and FeSn, at 1.7 and 2.6 times the measured."}, "notes": ["BoltzTraP2 interpolated the bands from 512 irreducible k-points. The sums over the Fermi surface are at 300 K, without spin–orbit coupling, averaged over magnetic domains. The plasma frequency is Drude's, unscreened. All electrons are taken to have one mean free path λ, which isn't calculated. Correlations that make electrons heavier are left out.", "These are the figures of the magnetic order that is given, and can change much with that order.", "The remaining notes are on the crystal's structure and ground state.", "r²SCAN can give a metal moments that are too large, or that the real one lacks, and can choose the wrong order."], "caution": "The crystal's structure or ground state is in some doubt; see the notes after the results.", "structure": {"cell": {"a": 4.884}, "sites": [["V", "6c", 0.25, 0, 0.5], ["Au", "2a", 0, 0, 0]], "relaxed_in": "r²SCAN", "starting_structure": "a calculated one from the Materials Project"}, "values": {"plasma_frequency_eV": 2.34, "rms_fermi_velocity_1e5_m_per_s": 1.55, "resistivity_times_mean_free_path_1e-16_ohm_m2": 15.7}, "ground_state": {"method": "r²SCAN", "program": "dft", "energy_above_hull_meV_per_atom": 0, "magnetic_order": "antiferromagnetic"}, "notes_on_the_results": {"notes": ["The remaining notes are on the crystal's structure and ground state.", "In its magnetic order, a distortion strains the crystal by up to 0.6%, which is averaged out in the structure that is given."]}, "run_times": {"this_property": ["r²SCAN single point with band energies, 5 runs (8 atoms, 686 k-points, spin-polarised): from 22 s (bands at 88 k-points) to 2.0 min (bands at 512 k-points) on 16 vCPUs, summing to 5.0 min.", "BoltzTraP2, band interpolation and Boltzmann transport, 3 runs (8 atoms, 12 bands): from 6 s (88 irreducible k-points) to 9 s (512 irreducible k-points) on 4 vCPUs (AMD EPYC), summing to 22 s.", "Together these used 81 vCPU-minutes."]}}